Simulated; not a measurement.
{"formula": "Li4RuH6", "space_group": "R-3c", "property": "electronic permittivity and Born charges", "method": {"name": "HSE06 perturbation theory, with the ions held, on the structure from r²SCAN", "program": "dft", "known_error": "In our tests of HSE06 on 19 crystals without moments, the electronic permittivity was typically 2% from the measured one, and at worst 35% too low."}, "notes": ["The indices and the reflectance, at normal incidence, hold well below the gap and above the vibrations, and the polarisability is by Clausius and Mossotti's relation. A single permittivity is a mean over directions, and the single index and the reflectance follow from the mean electronic permittivity. The principal indices are listed lowest first, and the birefringence is their spread.", "Tensors have x along a and y in the plane of a and b, and a Born tensor is that of the atom at its site's listed position, with a row for each direction of the field. An element's sites are numbered in the structure's order.", "The structure's stability wasn't tested in HSE06.", "The remaining notes are on the crystal's structure and ground state.", "The gap in r²SCAN is typically 20 to 30% too narrow, by our tests."], "structure": {"cell": {"a": 8.108, "c": 9.894}, "sites": [["Li", "6a", 0, 0, 0.25], ["Li", "18e", 0.3851, 0, 0.25], ["Ru", "6b", 0, 0, 0], ["H", "36f", 0.0414, 0.1886, 0.3999]], "relaxed_in": "r²SCAN", "starting_structure": "a calculated one from the Materials Project"}, "values": {"electronic_permittivity": 4.0, "refractive_index": 2.0, "principal_refractive_indices": [1.99, 1.99, 2.023], "birefringence": 0.033, "reflectance_below_the_gap": 0.111, "electronic_polarisability_Å3_per_formula_unit": 11.2, "electronic_permittivity_tensor": [[3.96, 0, 0], [0, 3.96, 0], [0, 0, 4.09]], "born_charges_e": [{"site": "Li1", "mean": 0.92, "tensor": [[0.69, 0, 0], [0, 0.69, 0], [0, 0, 1.37]]}, {"site": "Li2", "mean": 1.1, "tensor": [[1.09, 0, 0], [0, 1.24, 0.21], [0, 0.17, 0.97]]}, {"site": "Ru", "mean": -1.76, "tensor": [[-1.86, -0.13, 0], [0.13, -1.86, 0], [0, 0, -1.57]]}, {"site": "H", "mean": -0.41, "tensor": [[-0.08, 0.29, -0.21], [0.22, -0.7, 0.51], [-0.18, 0.56, -0.45]]}]}, "ground_state": {"method": "r²SCAN", "program": "dft", "energy_above_hull_meV_per_atom": 0, "magnetic_order": "none"}, "run_times": {"this_property": ["HSE06 single point (22 atoms, 3×3×3 k-mesh): 8 s on 16 vCPUs (Intel Xeon).", "HSE06 DFPT permittivity and Born charges with their ground state (22 atoms, 3×3×3 k-mesh, further k-points of its own for the field's response): 58 s on 16 vCPUs (Intel Xeon).", "Together these used 18 vCPU-minutes."]}}